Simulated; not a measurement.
{"formula": "BaMoO4", "space_group": "I4_1/a", "property": "each d shell's own U and V, and the gap and moments with them", "method": {"name": "linear response for U and V in r²SCAN, starting from the crystal as relaxed in r²SCAN", "program": "dft", "settings": {"element": "Mo"}, "run_in": "r²SCAN+U+V", "as_run": ["The DFT code calculated U and V by linear response in r²SCAN, without spin and with no atom moved, and repeated that until they were self-consistent."], "by_quantity": ["band gap: r²SCAN with its own U and V"], "in_general": "U, the repulsion within a d shell, and V, that with the ligands' p shells, come from their occupations' response to shifted levels, self-consistently in r²SCAN, on the ground state's structure and magnetic order. A U belongs to its functional and orbitals, here the 2+ ions'. Gaps missed measured ones by 0.4 eV on average in chlorides, bromides and chalcogenides, and 1 in oxides. MnF₂'s is over 3 eV too narrow. The DFT code calculates the states, their responses and each U and V. Our own scripts take means, gaps and orbitals' shares from its outputs, and the middle of any V that it gives only as a range.", "caveats": ["U and V are calculated, but the orbitals on which they act were chosen here partly for giving gaps nearer to some measured ones, perhaps including this crystal's."]}, "notes": ["The DFT code calculated U and V by linear response in r²SCAN, without spin and with no atom moved, and repeated that until they were self-consistent."], "structure": {"origin_choice": 2, "cell": {"a": 5.615, "c": 12.761}, "sites": [["Ba", "4a", 0, 0.25, 0.125], ["Mo", "4b", 0, 0.25, 0.625], ["O", "16f", 0.1209, 0.0177, 0.7025]], "relaxed_in": "r²SCAN", "starting_structure": "a measured one from the Crystallography Open Database"}, "values": {"mean_U_by_linear_response_in_r²SCAN_in_eV": 3.44, "mean_V_to_the_ligands_by_linear_response_in_r²SCAN_in_eV": 1.59, "band_gap_by_r²SCAN+U+V_in_eV": 5.37, "band_gap_by_r²SCAN+U_with_its_own_U_and_no_V_in_eV": 4.64, "largest_moment_of_an_atom_by_r²SCAN+U+V_in_μB": 0}, "notes_on_the_results": {"notes": ["U: Mo 3.44 eV. V: Mo–O 1.59 eV at 1.77 Å.", "Raising the d levels of one Mo atom drives electrons out of its shell at 0.410 per eV with the potential held, and at 0.159 once the other electrons have responded. U is roughly the difference of those two rates' reciprocals.", "Occupations of the natural d orbitals, out of 1: Mo, 3.84 electrons, 0.40 × 3, 0.37 × 2 of each spin.", "Band gap: U and V give 5.37 eV, the same U alone gives 4.64 eV, and plain r²SCAN gives 4.51 eV.", "Within 0.3 eV of the k-mesh's band edges, the valence band is 98% O p, and the conduction band 57% Mo d and 28% O p. Here d is counted on the 2+ ions' orbitals."]}, "run_times": {"this_calculation": ["r²SCAN+U+V self-consistent Hubbard parameters by DFPT with ground states and bands (12 atoms, 2×2×2 k-mesh, 9-point q-mesh): 86 s on 16 vCPUs (Intel Xeon)."]}}